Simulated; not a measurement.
{"formula": "Sr2Ca6Au", "space_group": "Fm-3m", "property": "phonon-limited electrical resistivity", "method": {"name": "An attempt at harmonic phonons and their coupling to each spin's electrons by linear response in PBEsol, without spin–orbit coupling", "program": "dft", "known_error": "It leaves out magnons and disorder of the spins, and in our tests it gave 0.24 to 0.79 times the measured resistivities of seven magnets that are ordered at 300 K, and Fe's current a polarisation of 21%, against 77% measured in a film (arXiv:2412.20531)."}, "notes": ["It's in PBEsol since we don't run r²SCAN's linear response on magnets.", "The remaining notes are on the crystal's structure and ground state.", "r²SCAN can give a metal moments that are too large, or that the real one lacks, and can choose the wrong order."], "structure": {"cell": {"a": 11.554}, "sites": [["Sr", "8c", 0.25, 0.25, 0.25], ["Ca", "24e", 0.2527, 0, 0], ["Au", "4a", 0, 0, 0]], "relaxed_in": "r²SCAN", "starting_structure": "a calculated one from the Alexandria database"}, "values": {"resistivity_300K_microohm_cm": null}, "ground_state": {"method": "r²SCAN", "program": "dft", "energy_above_hull_meV_per_atom": 23, "magnetic_order": "ferromagnetic"}, "notes_on_the_results": {"notes": ["No value is given. PBEsol loses its moments, so the response would be of another state than the ground state's. Either state may be the real one."]}, "run_times": {"this_property": ["PBEsol single point (9 atoms, 3×3×3 k-mesh, spin-polarised): 10 s on 4 vCPUs (Intel Xeon).", "PBEsol relaxation, 2 runs (9 atoms): 17 s (5×5×5 k-mesh, 5 steps) and 21 s (6×6×6 k-mesh, 4 steps) on 4 vCPUs (Intel Xeon).", "PBEsol relaxation (9 atoms, 6×6×6 k-mesh, spin-polarised, 2 steps): 7 s on 16 vCPUs (Intel Xeon).", "Together these used 5.1 vCPU-minutes."]}}